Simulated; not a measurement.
{"formula": "Ba4MgSi2N6", "space_group": "Fddd", "property": "point defect", "of": {"defect": "P on Si's site"}, "method": {"name": "r²SCAN supercell at one k-point, searched from several starting structures in PBEsol, relaxed in VASP, given its energies by single points in our DFT code, corrected for its size, and set against HSE06's band edges", "program": "VASP 6.6.1 for the supercells' structures, with our DFT code for their energies, our DFT code for the band edges and the permittivity, and pydefect 0.10.1 for the correction", "known_error": "Twenty donors' levels were 0.15 eV from measured ones on average, but the seven deeper than 0.1 eV were 0.4 off and the worst 1.4; formation energies were 0.5 eV off for Schottky and Frenkel pairs, nearly all in halides, and a like calculation of neutral oxygen vacancies was 0.8 eV off. All those tests but the oxygen vacancies' had VASP's energies for the supercells, and not our DFT code's. The cells weren't relaxed again in our DFT code, which would usually change the energies only slightly."}, "notes": ["Charges from +1 to −1 were calculated, in a supercell of 78 atoms whose images lie 11.4 Å apart. There, at one mean-value k-point, away from Γ, VASP relaxed eleven defect structures with PBEsol, and then, with r²SCAN, the best at each charge that the defect held. A relaxation stops, often at its first step in the second functional, once it is predicted to gain under 4 meV more in the first or 8 meV in the second, and that gain is counted. One that runs out of steps may have up to 50 meV left. The size correction (after Kumagai and Oba) uses a static permittivity of 19 to 26 by axis.", "The remaining notes are on the crystal's structure and ground state.", "The gap in r²SCAN is typically 20 to 30% too narrow, by our tests."], "caution": "Some of these results are doubtful; see the notes after them.", "values": {"host_band_gap_eV": 2.56, "stable_charges": [1, 0], "transition_levels": [{"charges": "+1/0", "above_valence_band_eV": 2.53, "below_conduction_band_eV": 0.02, "kind": "shallow donor"}], "formation_energy_with_fermi_level_at_valence_band_top_eV": {"+1": -1.61, "0": 0.92, "-1": 4.21}, "formation_energy_with_fermi_level_in_mid_gap_eV": -0.33, "growth_for_these_energies": {"favours_the_defect": "most", "chemical_potentials_from_elements_at_0_K_eV": {"P": -2.61, "Si": -3.03}, "in_equilibrium_with": ["solid Ba₃P₂ from the Materials Project", "solid Mg₃N₂ from the Materials Project", "solid Ba₅PN₅ (structure by analogy)", "solid Ba₂PN₃ (structure by analogy)"]}}, "structure": {"origin_choice": 2, "cell": {"a": 7.89, "b": 11.363, "c": 20.414}, "sites": [["Ba", "16g", 0.125, 0.125, 0.2938], ["Ba", "16g", 0.125, 0.125, 0.4749], ["Mg", "8a", 0.125, 0.125, 0.125], ["Si", "16e", 0.4671, 0.125, 0.125], ["N", "16f", 0.125, 0.5099, 0.125], ["N", "32h", 0.0855, 0.3705, 0.4431]], "relaxed_in": "r²SCAN", "starting_structure": "a calculated one from the Materials Project"}, "ground_state": {"method": "r²SCAN", "program": "our DFT code", "energy_above_hull_meV_per_atom": 0, "magnetic_order": "none"}, "notes_on_the_results": {"notes": ["Aligned by the mean electrostatic potential, HSE06's valence-band top lies 0.51 eV below r²SCAN's, and its conduction-band bottom 0.16 eV above r²SCAN's, whose gap is 1.89 eV with the supercell's settings. Unless it is said below, a deep level stays put while those edges move, so its depth changes by that edge's shift.", "The formation energies and levels are from single points in our DFT code with r²SCAN, at the same k-point, on the structures that VASP relaxed: the perfect cell's and the defect's at charges of +1, 0 and −1. The elements' energies are our DFT code's too, as the chemical potentials are. The structures, the spins, the orbitals that decide which states count and the band masses are VASP's. So are r²SCAN's own gap and band edges above.", "The level (+1/0) is shallow: no deeper state of its electron was found by a search that began in PBEsol, and a hydrogen-like model with a calculated band mass of 0.81 free-electron masses binds it by roughly 0.024 eV. No negative state was found to be stable in the gap (though the crossing (+1/−1) lies only 0.35 eV inside the conduction band).", "At a charge of +1, it has 4 N at 1.64 to 1.71 Å, where Si had 4 N at 1.74 to 1.81 Å.", "At a charge of −1 it or the atoms near it can rearrange, but the best such structure that was found misses being stable by 0.73 eV where it comes nearest: it has 3 N at 1.67 Å, where Si had 4 N at 1.74 to 1.81 Å (of which 1 N is now 3.29 Å away), and lies 0.9 Å off the site.", "N₂ is taken as no richer than at 1000 K and 1 bar, and all else is at 0 K. With the Fermi level less than 1.61 eV above the valence-band top its energy is below zero, so it would form until it had pushed the Fermi level back.", "Only the nearest neighbours are listed, so longer bonds may be left out. HSE06 often makes so wide a gap too narrow, by a few tenths of an eV or, in the widest, by over 2 eV, so levels may lie further from one edge or both than is given, and one just inside the true gap may be missed. The edges' error also passes into the formation energies of charged states, and of those with a shallow or localised carrier."]}, "run_times": {"this_property": ["Our DFT code, r²SCAN single point, 5 runs: from 19 s (26 atoms, 24 k-points) to 2.5 min (78 atoms, 1 k-point, spin-polarised) on 4 vCPUs, summing to 5.7 min.", "Our DFT code, HSE06 single point with band energies (26 atoms, 24 k-points, bands at 3 k-points): 3.1 min on 16 vCPUs (AMD EPYC).", "Our DFT code, r²SCAN single point with band energies (26 atoms, 63 k-points, bands at 4 k-points): 8 s on 16 vCPUs (AMD EPYC).", "Our DFT code, r²SCAN DFPT Γ-point phonons, permittivity and Born charges with their ground state (26 atoms, 45 k-points, further k-points of its own for the field's response): 74 s on 16 vCPUs (AMD EPYC).", "pydefect, finite-size charge corrections, 10 runs: 2 to 3 s each on 4 vCPUs (AMD EPYC), summing to 25 s.", "Its runs, timed or not, include those on the perfect crystal, and any on an element, but not those behind its hull of competing phases."]}}